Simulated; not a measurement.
{"formula": "Cs5P2Br2", "space_group": "Cmce", "property": "band gap", "method": {"name": "HSE06, without phonons or spin–orbit coupling", "program": "dft", "known_error": "We have no test on such magnets, and in our tests on 44 magnetic insulators of 3d metals HSE06 missed the measured gap by 0.7 eV on average."}, "notes": ["The least direct gap is taken within one spin.", "Coordinates of k are in the reciprocal axes of the conventional cell.", "The remaining notes are on the crystal's structure and ground state.", "r²SCAN+rVV10 can choose the wrong magnetic order, or give one to a crystal that really has none."], "caution": "The crystal's structure or ground state is in some doubt; see the notes after the results.", "values": {"band_gap_eV": 0.6, "gap_type": "indirect", "valence_top_at": "zone-boundary point k = (0.5, 0.5, 0.5)", "conduction_bottom_at": "zone-boundary point k = (1, 0, 0)", "least_direct_gap_eV": 0.75, "least_direct_gap_at": "zone-boundary point k = (0.5, 0.5, 0.5)", "sizes_of_the_largest_moments_within_atomic_spheres_μB": {"P": 0.14}}, "structure": {"cell": {"a": 17.412, "b": 9.129, "c": 9.146}, "sites": [["Cs", "4a", 0, 0, 0], ["Cs", "16g", 0.1326, 0.1938, 0.3075], ["P", "8f", 0, 0.0837, 0.5835], ["Br", "8d", 0.2131, 0, 0]], "relaxed_in": "r²SCAN+rVV10", "starting_structure": "a calculated one from the Alexandria database"}, "ground_state": {"method": "r²SCAN+rVV10", "program": "dft", "energy_above_hull_meV_per_atom": 20, "band_gap_eV": 0.08, "magnetic_order": "ferromagnetic", "kind_of_order_is_decided_in_this_method": false}, "notes_on_the_results": {"notes": ["Both edges belong to the minority spin.", "The remaining notes are on the crystal's structure and ground state.", "The magnetic order is undecided, since a rougher run with opposed spins, which are slight within the atomic spheres, ended near or below parallel spins and wasn't followed up."]}, "run_times": {"this_property": ["HSE06 single point with band energies, 2 runs (18 atoms, 3×3×3 k-mesh, spin-polarised): 72 s (bands at 5 k-points) and 2.1 min (bands at 7 k-points) on 32 vCPUs (Intel Xeon)."]}}